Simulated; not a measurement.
{"material": "amorphous Ge₄₂As₁₇Sb₁₀Te₃₁", "family": "selector and phase-change alloys", "design": {"base": "Ge", "second": "As", "second_percent": 17, "third": "Sb", "third_percent": 10, "fourth": "Te", "fourth_percent": 31}, "nominal_atomic_percent": {"As": 17.0, "Ge": 42.0, "Sb": 10.0, "Te": 31.0}, "method": "One cell of this glass, which learned potentials quenched from the melt and DFT then relaxed. One cell's values scatter about the glass's. The melts were cooled under a load, which was chosen to bring six trial glasses near their measured densities. So fast a quench leaves more disorder than a real glass has, and the composition may really crystallise or unmix. The cells were relaxed in r²SCAN+rVV10 at one k-point, without spin, first by VASP and then more tightly by our DFT code, which moved this cell's atoms by up to 0.09 Å. The density, the neighbours, the spectrum and HSE06's levels are our DFT code's, of the cells as it left them. The moduli, the formation energy and any dielectric constant are VASP's, of the cells as VASP had left them. A cell counts as relaxed if no force is over 0.15 eV/Å. A learned potential proposes how the ions follow a strain or a field, and directions in which it slides are pinned. That can leave one cell's modulus a fifth too high. The moduli are Voigt's averages, an upper bound. Neighbours are counted within 0.4 Å of the sum of their covalent radii but not across four-membered rings, and their means are over the atoms. The mean bond length averages each kind of bond's median. The formation energy is from the elements' crystals and molecules, whose runs had their own cutoff and k-meshes, with no correction. The electrons' responses are plain r²SCAN's. The spectrum is our DFT code's, of independent electrons on a 2×2×2 mesh, with the empty bands raised by HSE06's shift. Tauc's line is fitted where α is 100,000 to 400,000 per cm. The index is at 1550 nm, from that spectrum alone. The index leaves out the defects' absorption, below the Tauc gap or under 0.25 eV in r²SCAN. A nearly gapless cell's index can be a fifth from the others'. In plain r²SCAN this cell's gap is 0.33 eV at Γ, but 0.03 eV on the spectrum's mesh, so a gap at Γ overstates its band gap.", "check_against_measurements": {"summary": "Against measurements on chalcogenide films and glasses, this method's mean error, and its root-mean-square error in a change, were: density 3% low and 4% (32 cases, and 1 with no value); Young's modulus 14% low and 20% (32 cases); index 7% high and 11% (18 cases); dielectric constant κ 4% high and 24% (8 cases, and 2 with no value); Tauc gap 22% low and 29% (27 cases). Over amorphous materials of all sorts, they were 1% high and 2% for 50 bond lengths, and 1% high and 13% for 53 coordination numbers. Between like materials the Tauc gap did no better than predicting no change. There were too few cases to judge dielectric constant κ. No formation energy or thermal conductivity was compared. The check didn't have our DFT code's relaxation, spectra and levels, so the errors with those are untested.", "properties": {"density": {"bar": "met", "least_change_taken_as_resolved": "10%"}, "Young's modulus": {"bar": "missed, with an error in a change of 20%, against a bar of 13% and 44% for predicting no change", "least_change_taken_as_resolved": "22%"}, "refractive index": {"bar": "missed, with an error in a change of 11%, against a bar of 3.5% and 22% for predicting no change", "least_change_taken_as_resolved": "13%"}, "mean bond length": {"bar": "missed, with an error in a change of 2.7% among films, against a bar of 2% and 22% for predicting no change", "least_change_taken_as_resolved": "4%"}, "mean coordination number": {"bar": "missed, with an error in a change of 13% (15% among films), against a bar of 10% and 69% for predicting no change", "least_change_taken_as_resolved": "17%"}}, "failed": {"Tauc gap, between like materials": "an error in a change of 29%, against a bar of 9% and 24% for predicting no change"}}, "atoms_in_the_cell": {"As": 16, "Ge": 41, "Sb": 10, "Te": 30}, "density_g_per_cm3": 5.459, "youngs_modulus_gpa": null, "mean_coordination": 3.196, "mean_bond_length_angstrom": 2.619, "formation_energy_ev_per_atom": 0.077, "refractive_index": 4.572, "tauc_gap_ev": 0.491, "bulk_modulus_gpa": null, "shear_modulus_gpa": null, "hse06_gap_between_levels_at_gamma_ev": 0.442, "failures": ["It gave no response to a field. As VASP had left it, its gap in r²SCAN is under 0.25 eV, which is too narrow for a finite field."], "structure_from_the_learned_potential": {"cubic_cell_side_angstrom": 14.146, "positions_angstrom": {"As": [[0.469, 6.553, 12.957], [6.821, 7.748, 10.994], [2.198, 8.011, 1.747], [4.103, 8.66, 3.102], [11.795, 5.482, 6.014], [2.548, 0.399, 5.975], [1.494, 12.822, 11.821], [10.349, 13.626, 9.036], [4.083, 2.664, 3.793], [8.221, 9.186, 12.391], [13.451, 1.494, 10.605], [0.204, 0.113, 8.767], [13.127, 10.763, 10.344], [14.057, 1.247, 0.283], [3.929, 0.726, 9.549], [9.006, 10.446, 10.405]], "Ge": [[4.086, 1.784, 7.354], [11.034, 10.456, 3.628], [7.759, 5.824, 9.731], [3.318, 4.894, 3.15], [1.789, 12.014, 14.103], [5.324, 8.575, 9.063], [6.423, 3.065, 3.073], [13.535, 6.949, 9.066], [14.117, 5.939, 6.885], [1.569, 13.99, 1.533], [10.085, 12.478, 11.318], [12.549, 12.55, 8.729], [13.62, 5.42, 11.011], [5.35, 6.03, 12.138], [0.484, 1.557, 6.759], [12.449, 12.039, 2.322], [1.9, 8.27, 11.818], [0.686, 8.929, 9.711], [0.692, 3.486, 10.113], [6.85, 5.415, 2.185], [9.045, 2.564, 0.281], [10.472, 6.175, 1.353], [8.551, 12.798, 1.319], [11.14, 9.311, 10.486], [12.459, 3.759, 4.235], [0.91, 8.857, 3.636], [0.962, 3.814, 7.683], [6.452, 1.657, 6.697], [7.043, 0.931, 1.824], [1.339, 3.134, 0.919], [1.107, 1.04, 12.277], [7.915, 8.713, 2.946], [6.686, 13.669, 5.599], [10.188, 5.596, 9.645], [11.236, 7.624, 8.793], [3.249, 1.718, 1.691], [6.119, 13.541, 9.743], [1.586, 7.557, 5.712], [9.703, 12.005, 7.18], [6.538, 10.997, 12.749], [2.029, 4.69, 13.31]], "Sb": [[5.969, 8.035, 1.302], [2.936, 2.909, 11.491], [3.26, 9.752, 13.763], [8.242, 9.634, 7.38], [2.617, 12.969, 8.23], [11.165, 5.08, 12.069], [10.692, 8.402, 6.355], [4.085, 6.7, 4.96], [12.883, 12.555, 12.419], [0.239, 13.253, 3.725]], "Te": [[11.212, 3.577, 1.833], [7.688, 3.423, 5.322], [6.877, 9.98, 4.929], [5.727, 11.095, 1.07], [6.349, 3.94, 10.828], [12.581, 8.272, 3.183], [11.037, 3.804, 7.935], [13.646, 10.65, 0.324], [2.046, 11.168, 4.118], [8.258, 5.194, 14.068], [3.464, 6.77, 10.284], [4.501, 11.034, 11.186], [5.321, 13.531, 3.454], [10.415, 2.154, 12.203], [4.163, 5.396, 0.559], [9.205, 13.388, 5.003], [9.618, 9.961, 1.402], [0.645, 4.663, 2.99], [8.983, 6.418, 3.709], [6.666, 6.562, 7.529], [11.062, 13.843, 1.073], [7.883, 13.293, 12.695], [11.608, 8.099, 12.676], [7.791, 1.416, 8.847], [5.15, 1.226, 14.113], [5.656, 12.083, 7.415], [12.197, 11.201, 6.5], [12.405, 1.39, 5.38], [1.999, 9.512, 7.512], [3.485, 4.292, 7.414]]}}, "structure_relaxed_by_dft": {"cubic_cell_side_angstrom": 14.104, "positions_angstrom": {"As": [[0.42, 6.557, 12.978], [6.738, 7.822, 11.073], [2.231, 8.0, 1.73], [4.145, 8.645, 3.125], [11.773, 5.425, 6.047], [2.607, 0.391, 5.944], [1.599, 12.86, 11.849], [10.279, 13.512, 8.898], [4.134, 2.63, 3.874], [8.218, 9.215, 12.417], [13.385, 1.502, 10.523], [0.22, 0.128, 8.702], [13.06, 10.78, 10.249], [13.968, 1.331, 0.314], [4.012, 0.748, 9.528], [8.894, 10.4, 10.372]], "Ge": [[4.159, 1.795, 7.312], [11.002, 10.282, 3.613], [7.675, 5.944, 9.722], [3.358, 4.866, 3.244], [1.819, 12.015, 0.042], [5.127, 8.849, 9.312], [6.444, 3.009, 3.012], [13.516, 6.926, 9.087], [14.078, 5.923, 6.906], [1.471, 13.993, 1.59], [10.053, 12.466, 11.235], [12.5, 12.543, 8.618], [13.589, 5.408, 11.018], [5.299, 6.068, 12.155], [0.521, 1.582, 6.71], [12.383, 11.948, 2.327], [1.784, 8.356, 11.894], [0.656, 8.936, 9.707], [0.696, 3.475, 10.096], [6.82, 5.367, 2.067], [8.788, 2.456, 0.007], [10.432, 5.908, 1.364], [8.532, 12.71, 1.298], [11.065, 9.322, 10.46], [12.353, 3.806, 4.031], [0.833, 8.797, 3.627], [1.008, 3.813, 7.675], [6.539, 1.703, 6.666], [6.874, 0.757, 1.877], [1.324, 3.198, 0.978], [1.061, 1.087, 12.258], [7.892, 8.662, 2.889], [6.794, 13.629, 5.631], [10.11, 5.639, 9.654], [11.241, 7.628, 8.774], [3.172, 1.732, 1.787], [6.237, 13.575, 9.75], [1.551, 7.551, 5.718], [9.727, 11.728, 7.066], [6.533, 11.027, 12.719], [2.036, 4.72, 13.301]], "Sb": [[5.92, 8.044, 1.248], [2.908, 2.922, 11.488], [3.228, 9.716, 13.859], [8.358, 9.003, 7.175], [2.671, 12.974, 8.241], [11.139, 5.032, 12.036], [10.993, 8.113, 6.192], [4.069, 6.71, 5.003], [12.946, 12.551, 12.297], [0.167, 13.192, 3.762]], "Te": [[10.732, 3.258, 1.97], [7.798, 3.392, 5.191], [6.906, 9.882, 4.951], [5.681, 11.207, 1.064], [6.247, 4.003, 10.73], [12.565, 8.173, 2.802], [10.835, 3.822, 7.913], [13.597, 10.652, 0.263], [2.02, 11.106, 3.948], [8.256, 5.19, 13.92], [3.405, 6.896, 10.378], [4.519, 10.962, 11.048], [5.19, 13.477, 3.612], [10.35, 2.126, 12.03], [4.203, 5.281, 0.599], [9.271, 13.283, 4.917], [9.594, 9.967, 1.36], [0.692, 4.766, 3.044], [8.889, 6.373, 3.672], [6.666, 6.53, 7.423], [11.017, 13.763, 1.065], [7.864, 13.314, 12.651], [11.474, 8.077, 12.67], [7.792, 1.582, 8.893], [5.002, 1.199, 14.097], [5.86, 12.012, 7.466], [12.362, 11.244, 6.394], [12.363, 1.492, 5.375], [2.075, 9.482, 7.553], [3.541, 4.303, 7.487]]}}, "structure_as_vasp_had_left_it": {"cubic_cell_side_angstrom": 14.122, "positions_angstrom": {"As": [[0.427, 6.573, 12.987], [6.735, 7.831, 11.102], [2.248, 8.012, 1.728], [4.158, 8.651, 3.136], [11.787, 5.434, 6.045], [2.614, 0.382, 5.954], [1.594, 12.873, 11.863], [10.293, 13.54, 8.912], [4.118, 2.643, 3.884], [8.23, 9.222, 12.441], [13.395, 1.498, 10.536], [0.227, 0.116, 8.721], [13.078, 10.788, 10.268], [13.98, 1.337, 0.313], [4.014, 0.734, 9.553], [8.901, 10.406, 10.389]], "Ge": [[4.16, 1.787, 7.336], [11.025, 10.295, 3.615], [7.683, 5.964, 9.735], [3.349, 4.882, 3.239], [1.828, 12.035, 0.043], [5.14, 8.869, 9.324], [6.436, 3.023, 3.029], [13.536, 6.933, 9.093], [14.095, 5.923, 6.909], [1.471, 14.016, 1.589], [10.065, 12.479, 11.247], [12.515, 12.556, 8.637], [13.606, 5.416, 11.03], [5.286, 6.057, 12.154], [0.527, 1.572, 6.728], [12.412, 11.958, 2.326], [1.796, 8.379, 11.906], [0.66, 8.946, 9.714], [0.69, 3.475, 10.107], [6.837, 5.381, 2.077], [8.797, 2.456, 14.121], [10.466, 5.868, 1.374], [8.546, 12.726, 1.313], [11.079, 9.329, 10.477], [12.371, 3.801, 4.036], [0.839, 8.797, 3.624], [1.008, 3.81, 7.684], [6.54, 1.706, 6.685], [6.883, 0.773, 1.88], [1.321, 3.207, 0.97], [1.057, 1.087, 12.272], [7.909, 8.671, 2.891], [6.795, 13.654, 5.635], [10.12, 5.649, 9.663], [11.255, 7.639, 8.781], [3.17, 1.741, 1.789], [6.244, 13.576, 9.768], [1.551, 7.556, 5.723], [9.739, 11.769, 7.067], [6.548, 11.043, 12.75], [2.038, 4.725, 13.307]], "Sb": [[5.931, 8.032, 1.255], [2.912, 2.919, 11.495], [3.257, 9.741, 13.874], [8.394, 9.057, 7.181], [2.684, 12.972, 8.249], [11.151, 5.041, 12.054], [11.03, 8.14, 6.191], [4.074, 6.709, 5.018], [12.956, 12.563, 12.322], [0.173, 13.214, 3.772]], "Te": [[10.689, 3.224, 2.029], [7.778, 3.424, 5.219], [6.919, 9.902, 4.949], [5.688, 11.228, 1.077], [6.264, 4.002, 10.728], [12.584, 8.176, 2.8], [10.839, 3.83, 7.914], [13.632, 10.653, 0.263], [2.022, 11.114, 3.934], [8.276, 5.198, 13.941], [3.405, 6.909, 10.37], [4.526, 10.989, 11.078], [5.188, 13.505, 3.615], [10.374, 2.126, 12.05], [4.211, 5.289, 0.587], [9.276, 13.32, 4.911], [9.609, 9.984, 1.36], [0.674, 4.788, 3.027], [8.916, 6.383, 3.681], [6.682, 6.575, 7.436], [11.043, 13.762, 1.041], [7.876, 13.334, 12.674], [11.491, 8.081, 12.693], [7.809, 1.573, 8.908], [5.002, 1.206, 14.116], [5.848, 12.025, 7.464], [12.372, 11.268, 6.399], [12.384, 1.486, 5.391], [2.068, 9.504, 7.549], [3.546, 4.301, 7.501]]}}, "notes_on_the_results": {"why_null": "Values of youngs_modulus_gpa, bulk_modulus_gpa and shear_modulus_gpa that aren't known to be sound are left out."}, "run_times": ["melt and quench on a learned NEP in LAMMPS, and an anneal on PET-MAD-S 1.6, 6 runs (97 to 103 atoms): 799 to 1,281 s each on 4 vCPUs (AMD EPYC, Intel Xeon).", "r²SCAN+rVV10 relaxation in our DFT code, 6 runs (97 to 103 atoms): 90 to 241 s each on 8 vCPUs (AMD EPYC).", "r²SCAN optical spectrum and HSE06 levels in our DFT code, 6 runs (97 to 103 atoms): 103 to 345 s each on 16 vCPUs (AMD EPYC)."]}